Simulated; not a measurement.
{"formula": "PrRu4B4", "space_group": "I4_1/acd", "property": "plasma frequency and Fermi velocity", "method": {"name": "r²SCAN", "program": "Our DFT code and BoltzTraP2 26.3.1", "known_error": "In our tests on 28 metals, its plasma frequencies missed the measured ones by 13% in the median and were mostly too high, most of all in the magnets Fe and FeSn, at 1.7 and 2.6 times the measured."}, "notes": ["BoltzTraP2 interpolated the bands from 851 irreducible k-points. The sums over the Fermi surface are at 300 K, without spin–orbit coupling. The plasma frequency is Drude's, unscreened. All electrons are taken to have one mean free path λ, which isn't calculated. Correlations that make electrons heavier are left out.", "The remaining notes are on the crystal's structure and ground state.", "A real form can lie above another if it is made at high pressure or temperature. DFT can also misrank two forms, as r²SCAN puts rutile above anatase, and hcp Co above bcc.", "Pr is calculated as trivalent, with its 4f electrons held in the core, so their moment and levels are left out. Its PAW file is pslibrary's, regenerated with an added f projector that was set by agreement with VASP."], "caution": "The crystal's structure or ground state is in some doubt; see the notes after the results.", "structure": {"origin_choice": 2, "cell": {"a": 7.531, "c": 15.107}, "sites": [["Pr", "8b", 0, 0.25, 0.125], ["Ru", "32g", 0.1154, 0.1055, 0.4364], ["B", "32g", 0.1445, 0.0839, 0.2935]], "relaxed_in": "r²SCAN", "starting_structure": "a calculated one from the Materials Project"}, "values": {"plasma_frequency_eV": 2.34, "rms_fermi_velocity_1e5_m_per_s": 1.74, "resistivity_times_mean_free_path_1e-16_ohm_m2": 16.9, "lowest_plasma_frequency_eV": 1.58, "highest_plasma_frequency_eV": 2.64, "resistivity_times_mean_free_path_along_best_axis_1e-16_ohm_m2": 13.4, "resistivity_times_mean_free_path_along_worst_axis_1e-16_ohm_m2": 35.4}, "ground_state": {"method": "r²SCAN", "program": "our DFT code", "energy_above_hull_meV_per_atom": 49, "magnetic_order_without_4f_moments": "none"}, "notes_on_the_results": {"notes": ["The plasma frequency is 2.64 eV in the ab plane and 1.58 along c, with a root mean square of 2.34. On their own k-mesh, these sums have 0.82 states per eV and atom at the Fermi level.", "The resistivity times λ is 13.4 × 10⁻¹⁶ Ω m² in the ab plane and 35.4 along c, with a harmonic mean of 16.9.", "The remaining notes are on the crystal's structure and ground state.", "Another structure of this formula, one built by analogy with a form of LaRu₄B₄, in space group P4_2/n, lies 48 meV per atom below the crystal."]}, "run_times": {"this_property": ["Our DFT code, r²SCAN single point with band energies, 10 runs (36 atoms, 147 k-points): from 20 s (bands at 27 k-points) to 2.9 min (bands at 320 k-points) on 16 vCPUs, summing to 17 min.", "BoltzTraP2, band interpolation and Boltzmann transport, 5 runs (36 atoms, 13 bands): from 2 s (27 irreducible k-points) to 8 s (851 irreducible k-points) on 4 vCPUs (AMD EPYC), summing to 19 s.", "Together these used 4.5 vCPU-hours."]}}